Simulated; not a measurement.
{"formula": "Be2Ge2As3P", "space_group": "C2", "property": "dielectric response", "method": {"name": "r²SCAN perturbation theory, at 0 K", "program": "dft", "known_error": "In our tests against measurements, in r²SCAN, electronic permittivities of main-group and closed-shell compounds were typically 4% too high (65 crystals), and static ones under 20 were 4% off (85, mostly measured at room temperature)."}, "notes": ["In our tests on crystals that have gaps under 1.5 eV and no Pb or Bi, the electronic permittivity was up to 40% off.", "The indices and the reflectance, at normal incidence, hold well below the gap and above the vibrations, and the polarisability is by Clausius and Mossotti's relation. A single permittivity is a mean over directions, and the single index and the reflectance follow from the mean electronic permittivity. The principal indices are listed lowest first, and the birefringence is their spread.", "Tensors have x along a and y in the plane of a and b, and a Born tensor is that of the atom at its site's listed position, with a row for each direction of the field. An element's sites are numbered in the structure's order.", "The listed frequencies are harmonic, at Γ and transverse, with each degenerate set given once. Stability away from Γ wasn't calculated.", "The static permittivity is for a cell that keeps its shape, so it leaves out any part from a piezoelectric strain."], "caution": "Some of these results are doubtful; see the notes after them.", "values": {"static_permittivity": 11.8, "electronic_permittivity": 10.7, "ionic_permittivity": 1.1, "refractive_index": 3.28, "principal_refractive_indices": [3.246, 3.281, 3.308], "birefringence": 0.062, "reflectance_below_the_gap": 0.284, "electronic_polarisability_Å3_per_formula_unit": 28.0, "static_permittivity_tensor": [[12.1, 0, 0], [0, 11.7, 0], [0, 0, 11.8]], "electronic_permittivity_tensor": [[10.9, 0, -0.2], [0, 10.8, 0], [-0.2, 0, 10.6]], "born_charges_e": [{"site": "Be", "mean": 0.99, "tensor": [[1.01, -0.11, 0.02], [0.16, 0.97, -0.26], [0.02, 0.27, 0.98]]}, {"site": "Ge", "mean": 1.8, "tensor": [[1.84, 0.2, 0.09], [-0.13, 1.76, 0.33], [0.04, -0.38, 1.8]]}, {"site": "As1", "mean": -1.3, "tensor": [[-1.64, 0, 0.4], [0, -1.18, 0], [0.24, 0, -1.07]]}, {"site": "As2", "mean": -1.3, "tensor": [[-1.27, -0.44, -0.19], [-0.23, -1.38, -0.07], [-0.15, -0.25, -1.26]]}, {"site": "P", "mean": -1.67, "tensor": [[-1.52, 0, -0.25], [0, -1.52, 0], [-0.07, 0, -1.96]]}], "infrared_active_frequencies_cm-1": [113, 114, 152, 157, 157, 173, 222, 228, 267, 269, 274, 278, 280, 336, 366, 488, 491, 524, 525, 561, 569], "permittivity_that_each_adds": [0.0, 0.01, 0.05, 0.16, 0.01, 0.1, 0.01, 0.02, 0.03, 0.0, 0.05, 0.07, 0.09, 0.03, 0.06, 0.04, 0.02, 0.12, 0.09, 0.02, 0.12], "other_optical_frequencies_cm-1": [], "highest_polar_longitudinal_frequency_cm-1": 579}, "structure": {"cell": {"a": 11.985, "b": 5.35, "c": 5.342, "beta": 116.46}, "sites": [["Be", "4c", 0.1216, 0, 0.863], ["Ge", "4c", 0.1236, 0.4865, 0.379], ["As", "2a", 0, 0.7696, 0], ["As", "4c", 0.2501, 0.2428, 0.2199], ["P", "2b", 0, 0.2192, 0.5]], "relaxed_in": "r²SCAN", "starting_structure": "a calculated one from the Open Quantum Materials Database"}, "ground_state": {"method": "r²SCAN", "program": "dft", "energy_above_hull_meV_per_atom": 3, "magnetic_order": "none"}, "notes_on_the_results": {"notes": ["The k-mesh may be coarse for the vibrations. It wasn't refined further, since a small error in their forces would change the static permittivity by under 4%.", "The least direct gap is only 1.36 eV in r²SCAN, whose gaps are usually too narrow, so the electronic permittivity and the figures that follow from it may be too large. In our tests r²SCAN's ε∞ was 7% above measurement in GaAs, but 29% in Cu₂O, whose band edge has d states.", "Of the 1.10 that the ions add to the mean permittivity, 0.16 comes from the vibration at 157 cm⁻¹ (kinetic energy 62% As and 30% Ge), 0.12 from that at 524 cm⁻¹ (89% Be) and 0.12 from that at 569 cm⁻¹ (81% Be and 16% P). The polar vibrations' mean frequency, weighted by what each adds and taken over inverse squares, is 243 cm⁻¹.", "The lowest optical vibration's kinetic energy is 51% As and 43% Ge, and the highest one's 81% Be and 16% P.", "The remaining notes are on the crystal's structure and ground state.", "At its size, the gap in r²SCAN is typically 20 to 40% too narrow, by our tests, and can be under half the real one."]}, "run_times": {"this_property": ["r²SCAN DFPT Γ-point phonons, permittivity and Born charges with their ground state (8 atoms, 128 k-points, 1,728-point non-uniform k-mesh for the field's response in a reduced basis): 7.4 min on 16 vCPUs (AMD EPYC)."]}}